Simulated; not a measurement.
{"formula": "Pt2ZrAl", "space_group": "P6_3/mmc", "property": "surface energy and work function", "of": {"face": "(0 0 0 1)", "terminations": ["Pt, with Al at 0.76 Å beneath it as cut", "Zr, with Pt at 1.42 Å beneath it as cut"]}, "method": {"name": "r²SCAN on a slab", "program": "dft", "known_error": "In our r²SCAN tests, work functions were 0.2 eV too low on average and up to 0.7 (37 faces of 16 crystals), and five elements' mean surface energies within 21% of measurement; compounds' are untested."}, "notes": ["The surface stress is rough: in our test on one face of a metal, it went from 0.8 to 1.9 N/m with the mesh and the thickness.", "The cut breaks 25.3 Pt–Zr (2.84 to 2.93 Å), 19.0 Zr–Al (3.29 Å) and 6.3 Pt–Pt (2.83 Å) bonds per nm², for the two new faces together.", "The slab's two sides differ, so its energy and stress are their means, and any pair of numbers is in the order of the terminations.", "The slab is bare and stoichiometric. A learned potential (PET-OMat) chose its cut and starting positions, from which r²SCAN relaxed it, with its middle held. A reconstruction may have been missed, and no other thickness was tried.", "The values leave out spin–orbit coupling."], "values": {"mean_surface_energy_J_per_m2": 2.02, "work_function_eV": [4.55, 2.75], "mean_tensile_surface_stress_averaged_over_directions_N_per_m": 0.7, "outer_atoms_move_out_from_slab_middle_A": [{"Pt": -0.17}, {"Zr": -0.21}]}, "structure": {"cell": {"a": 4.272, "c": 8.684}, "sites": [["Zr", "2c", "1/3", "2/3", 0.25], ["Pt", "4f", "1/3", "2/3", 0.587], ["Al", "2a", 0, 0, 0]], "relaxed_in": "r²SCAN", "starting_structure": "a guess, made by putting other elements into a known structure and scaling its cell", "slab": {"atoms": 16, "thickness_A": 17.4, "surface_cell": {"a": 4.27, "b": 4.27, "gamma": 120.0}}}, "ground_state": {"method": "r²SCAN", "program": "dft", "energy_above_hull_meV_per_atom": 0, "magnetic_order": "none"}, "run_times": {"this_property": ["The learned potential PET-OMat, first guess at the structure, which DFT may not use (8 atoms): 7 s on 4 vCPUs (AMD EPYC).", "The learned potential PET-OMat, screening and relaxations of candidate slabs, 4 runs (at most 112 atoms): from 25 s (1 face) to 3.1 min (13 faces) on 16 vCPUs, summing to 5.4 min.", "r²SCAN relaxation in a fixed cell, 5 runs (cell with vacuum): from 30 s (24 atoms, 45 k-points, 6 steps) to 2.9 min (64 atoms, 18 k-points, 5 steps) on 16 vCPUs, summing to 7.8 min.", "r²SCAN single point, 6 runs: from 12 s (16 atoms, 169 k-points, cell with vacuum) to 2.4 min (32 atoms, 78 k-points, cell with vacuum) on 16 vCPUs, summing to 7.0 min.", "r²SCAN single point, 3 runs (8 atoms): from 24 s (1,352 k-points) to 2.5 min (1,560 k-points) on 4 vCPUs (Intel Xeon), summing to 4.3 min.", "Together these used 5.7 vCPU-hours.", "These runs were for 5 cuts of its faces together."]}}